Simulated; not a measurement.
{"material": "amorphous Al₁O₁.₂₉N₀.₁₄ on SiGe", "family": "amorphous insulators on silicon, germanium and other cubic channels", "design": {"channel": "SiGe", "host": "Al", "guest": null, "share": 0.1, "nitrogen": 0.1}, "what": "band alignment of amorphous Al₁O₁.₂₉N₀.₁₄ and SiGe(001), as the mean of 10 stacks", "method": "A stack is periodic, with two abrupt interfaces on SiGe(001), and has no native oxide, interlayer or hydrogen. No fixed charge is added. The insulator has just enough extra anions to take the electrons of the faces' cut bonds. The channel is an unstrained, ordered cell of eight atoms, and not a random alloy. The insulator was melted and quenched between the faces by the learned potential PET-MAD, with every mass set to 25 u, under restraints that keep the channel whole, its back bonds free of anions, the anions apart and the film unpolarised. Then r²SCAN relaxed it for up to about eight steps at one k-point, with the channel's inner planes held, and lined up the two sides by the potentials at their atoms. The insulator's edges are medians over 6 cells of the glass alone, which PET-MAD quenched and r²SCAN relaxed. They are from PBE0 with 1/ε∞ of exact exchange, in one snapshot of PET-MAD's zero-point and 300 K vibrations. The channel's edges are HSE06's at r²SCAN's lattice, with the valence edge raised as spin–orbit coupling raises r²SCAN's. The code is our DFT code, but for the channel's lattice and spin–orbit shift and the glass's ε∞, which are VASP's. VASP is version 6.6.1, in our patched build r9 for the channel, and our patched build r10 for the permittivity. Stacks and cells of the glass are tested by their structures, with limits of our own, and those that fail are left out of the means. A stack fails if no chain of bonds leads through its insulator, if it holds a molecule of N₂, or if it partly crystallised. A cell of the glass fails for either of the last two reasons, and also counts as partly crystallised if neighbouring cations' bond-order vectors q₆ overlap by over 0.5 on average. One with a bond between two anions is also run in r²SCAN on 2×2×2 k-points, and fails unless it has a gap of at least 0.5 eV there. Any that fail several tests are counted under only one. The method's own check against measurements was made without these tests. PET-MAD gives forces in two ways, as the gradient of its energy and by a quicker direct prediction, which needn't agree with it. The glass alone was quenched with the gradient. The stacks, and the glasses in the method's own check against measurements, were quenched with the direct forces. On average, the middles of the stacks' films are 91% as dense as the glass. In 2 of the 10 stacks that count, the potential bends inside the channel as if that had lost electrons to the film. The optical permittivity is from r²SCAN in VASP.", "check_against_measurements": {"summary": "This method failed its check, against internal photoemission from one group on 12 channels and photoemission from seven groups on silicon. Between channels, a change in the insulator's conduction edge over the channel's valence edge was 0.68 eV off (root mean square), where 0.5 was allowed and predicting no change gives 0.70. A change of insulator was 0.69 eV off for electrons, against 0.64, and 0.87 for holes, against 0.92. Without silica, both were about twice as far off as predicting no change. Against internal photoemission, the conduction edges of insulators other than silica lay 0.5 eV too low on silicon, on average, and 0.5 eV too high on germanium. Barriers for holes were 0.7 eV too high on average, and Al₂O₃'s and HfO₂'s on silicon 0.9 to 2.3 eV too high. Nine of the alloy channels weren't compared, SiGe among them. The channel's gap, which the barrier for electrons subtracts, is unchecked, as are the density, the permittivity and the bonds.", "properties": {}}, "caveats": ["The potential feels no long-range field, and it sets where the ions near the interface end up, and so the interface's dipole. Melting eight pairs again in r²SCAN moved their mean barriers by up to 0.7 eV, and the standard errors leave that out.", "A stack has a gap if r²SCAN gives it over 0.3 eV at its one k-point. The others are averaged in, and the mean is unsound if they are the majority.", "By our own rule, a cell is partly crystallised if its cations' strongest Bragg peak is over half a perfect crystal's. Glassy ones have 0.15 to 0.4 of it, and some lie between.", "The hybrid's gaps of these glasses can miss those of real films by about 2 eV either way. Silica's is 9.9 eV against a measured 8.9 (Afanas'ev and Stesmans, 2000)."], "percent_of_stacks_with_a_gap": 80.0, "channel_gap_ev": 0.881, "values": {"electron_barrier_ev": 2.348, "hole_barrier_ev": 3.367, "insulator_gap_ev": 6.596, "density_g_cm3": 3.122, "optical_permittivity": 2.936}, "standard_errors_of_sampling": {"electron_barrier_ev": 0.172, "hole_barrier_ev": 0.184, "insulator_gap_ev": 0.047, "density_g_cm3": 0.044, "optical_permittivity": 0.029}, "standard_deviation_between_stacks_ev": 0.537, "with_the_glass_edges_from": {"r2scan": {"electron_barrier_ev": 1.658, "hole_barrier_ev": 1.655}, "hse06": {"electron_barrier_ev": 1.847, "hole_barrier_ev": 2.437}, "dielectric_dependent_pbe0_at_rest": {"electron_barrier_ev": 2.472, "hole_barrier_ev": 3.431}}, "tests_of_the_structures": {"stacks": {"calculated": 10, "passed": 10}, "cells_of_the_glass": {"calculated": 6, "passed": 6}}, "definitions": "The barrier for holes is the channel's valence edge less the insulator's, and that for electrons is the insulator's conduction edge less the channel's. By our own rule, the glass's valence edge passes over one filled level for every 20 anions, which in oxides usually puts it 0.2 to 0.7 eV under the highest, and with nitrogen can put it further. Its conduction edge passes over up to as many empty levels that are spread over fewer than ten atoms.", "run_times": ["r²SCAN and HSE06 on the channel's crystal in our DFT code (8 atoms): 40 s on 16 vCPUs (AMD EPYC).", "melt and quench of the insulator on the channel with PET-MAD, 10 runs (249 atoms): 451 to 1,046 s each on 16 vCPUs (AMD EPYC, Intel Xeon).", "r²SCAN relaxation of the stack in our DFT code, 10 runs (249 atoms): 116 to 423 s each on 16 vCPUs (AMD EPYC, Intel Xeon).", "melt, quench and vibrations of the glass with PET-MAD, on its energy's gradient, 6 runs (124 atoms): 2,167 to 2,810 s each on 4 vCPUs (Intel Xeon).", "r²SCAN relaxation of the glass in our DFT code, 6 runs (124 atoms): 77 to 310 s each on 16 vCPUs (AMD EPYC).", "levels of the glass in our DFT code, once with HSE06 and twice with dielectric-dependent PBE0, 6 runs (124 atoms): 127 to 286 s each on 16 vCPUs (AMD EPYC, Intel Xeon)."]}